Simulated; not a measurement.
{"formula": "CsAlTe3", "space_group": "P2_1/c", "property": "electric field gradients and quadrupole couplings", "method": {"name": "r²SCAN+rVV10", "program": "dft", "known_error": "In our tests on 74 crystals, 83 quadrupole couplings of various elements lay typically 10% from the measured ones, and within 25% four times in five, though small ones can be far off."}, "notes": ["The gradients are for atoms at rest. Vzz is the tensor's principal value of largest size. A coupling is the size of eQVzz/h, for the isotope's tabulated quadrupole moment Q (Stone, IAEA, INDC(NDS)-0833, 2021). A site's number counts its element's sites in the structure's order.", "Spin–orbit coupling is left out, which can move the gradients at and beside Te. In our tests it moved some heavy elements' by next to nothing, and Bi's in Bi₂Se₃ by over half.", "The remaining notes are on the crystal's structure and ground state.", "The gap in r²SCAN+rVV10 is typically 20 to 30% too narrow, by our tests."], "caution": "Some of these results are doubtful; see the notes after them.", "values": {"sites": {"Cs": {"Vzz_1e21_V_per_m2": 3.41, "asymmetry": 0.86, "isotope": "133Cs", "quadrupole_coupling_size_MHz": 0.283, "highest_NQR_line_MHz": 0.056}, "Al": {"Vzz_1e21_V_per_m2": -0.63, "asymmetry": 0.94, "Vzz_axis": "at 26° to its shortest bond (to Te)", "isotope": "27Al", "quadrupole_coupling_size_MHz": 2.24, "highest_NQR_line_MHz": 0.598}, "Te1": {"Vzz_1e21_V_per_m2": 70.8, "asymmetry": 0.65}, "Te2": {"Vzz_1e21_V_per_m2": 73.5, "asymmetry": 0.55}, "Te3": {"Vzz_1e21_V_per_m2": -29.4, "asymmetry": 0.13}}}, "structure": {"cell": {"a": 8.08, "b": 13.905, "c": 7.183, "beta": 103.12}, "sites": [["Cs", "4e", 0.2392, 0.0794, 0.2067], ["Al", "4e", 0.3246, 0.7263, 0.3483], ["Te", "4e", 0.044, 0.6789, 0.8547], ["Te", "4e", 0.2248, 0.5687, 0.1546], ["Te", "4e", 0.49, 0.1676, 0.8261]], "relaxed_in": "r²SCAN+rVV10", "starting_structure": "a calculated one from the Materials Project"}, "ground_state": {"method": "r²SCAN+rVV10", "program": "dft", "energy_above_hull_meV_per_atom": 8, "magnetic_order": "none"}, "notes_on_the_results": {"notes": ["By Löwdin's projections, Al's p orbital along the axis of Vzz holds 0.64 electrons, and the two across it 0.61 each on average. These counts move charge from anions to cations, so they compare only between sites with like neighbours, and to about 0.03 electron. In our tests an imbalance of under 0.2 electron followed the gradient poorly.", "Where the asymmetry is near 1, Vzz's sign and axis say little."]}, "run_times": {"this_property": ["r²SCAN+rVV10 single point with electric field gradients (20 atoms, 48 k-points): 21 s on 16 vCPUs (AMD EPYC).", "r²SCAN+rVV10 single point (20 atoms, 48 k-points): 32 s on 16 vCPUs (AMD EPYC).", "Together these used 14 vCPU-minutes."]}}